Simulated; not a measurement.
{"formula": "ScCo4P2", "space_group": "P4_2/mnm", "property": "magnetocrystalline anisotropy and orbital moments", "method": {"name": "r²SCAN with spin–orbit coupling, in the projected form, by second variation, summed by tetrahedra, without the spins' canting", "program": "dft", "known_error": "On 20 ferromagnetic metals in our tests, given their measured structures and orders, it had the measured easy direction for 16 and the anisotropy constant within a factor of two for 10, but another order can reverse its sign. r²SCAN has no unique form for spins that can tilt. On 60 random magnets with small cells, in the DFT code but with smearing, older PAW data and coarser k-meshes, the spin–orbit part in its multicollinear form, which we trust less, differed from the projected form's by a median of 21%, and had the other sign for 6."}, "notes": ["The anisotropy is for 0 K, and includes the dipolar energy. We haven't tested the orbital moments against measurements.", "The remaining notes are on the crystal's structure and ground state.", "r²SCAN puts the magnetic metals Cr, Fe and Co too low in energy beside many of their compounds, so one that has been made can seem unstable, most of all where that element is among its competing phases.", "r²SCAN can give a metal moments that are too large, or that the real one lacks, and can choose the wrong order."], "caution": "The crystal's structure or ground state is in some doubt; see the notes after the results.", "values": {"anisotropy_constant_MJ_per_m3": -0.41, "anisotropy_energy_meV_per_magnetic_atom": -0.054, "easy_plane_at_right_angles_to": "c", "direction_is_clear_of_the_k_point_error": true, "orbital_moments_μB": {"spins along c": {"Co": 0.043}, "spins along a": {"Co": 0.042}}}, "structure": {"cell": {"a": 6.864, "c": 3.531}, "sites": [["Sc", "2a", 0, 0, 0], ["Co", "8i", 0.1632, 0.5786, 0], ["P", "4f", 0.2767, 0.2767, 0]], "relaxed_in": "r²SCAN", "starting_structure": "a calculated one, made by putting other elements into a structure from the Materials Project or the Crystallography Open Database and relaxing it with the learned potential PET-OMat"}, "ground_state": {"method": "r²SCAN", "program": "dft", "energy_above_hull_meV_per_atom": 49, "magnetic_order": "antiferromagnetic"}, "notes_on_the_results": {"notes": ["In the calculated order, spins are opposed in 1/6 of the Co–Co pairs at 2.49 Å and in none at 3.53 Å. The real crystal's pattern can be another.", "Spin–orbit coupling is added to the collinear state by second variation. In r²SCAN the spin moments within atomic spheres are Co ±1.09 μB.", "The spins lie in the plane at right angles to c. Along c they cost 0.054 meV per magnetic atom more, so K = −0.41 MJ/m³, to within about 0.02 from the k-points and how they are summed.", "In meV per magnetic atom, the energy along a less that along c is made of −0.059 from spin–orbit coupling in second variation with smearing, −0.005 from removing the smearing and +0.011 from the dipolar fields between the atoms (without a sample's shape). Half the change in each element's spin–orbit energy is Sc +0.000, Co −0.060, P +0.001. That splits what two elements cause together equally between them, and would add up to the first part if second order were exact.", "Orbital moments are means over a site's atoms, projected on orthogonalised (Löwdin) atomic orbitals, in second variation, and positive where parallel to the atom's spin.", "The dipolar part is summed over the spin density of the run without spin–orbit coupling. It leaves out each atom's field on itself, taking an atom to be all the points that lie nearest to it.", "In its projected form, r²SCAN sees the spin density only along the direction that is being tested, so a tilt of the spins away from that direction has no exchange field. Symmetry lets the spins cant when they lie along some of these directions. The projected form leaves out the energy of that canting, which can exceed the whole anisotropy, and reverse its sign.", "The finest k-mesh has 1,728 points. The directions' energies are summed on it by tetrahedra, which have no smearing but converge more slowly with the k-mesh. The density, the spin and orbital moments and the elements' shares have a Gaussian smearing of 0.1 eV. The PAW data and the cutoff, of 561 eV, are the defaults of the DFT code.", "The remaining notes are on the crystal's structure and ground state.", "Against the structure on which the magnetic orders were first compared, the lowest one's relaxation strains the crystal by up to 1.8% and shifts atoms by up to 0.05 Å."]}, "run_times": {"this_property": ["r²SCAN single point (14 atoms, 216 k-points, spin-polarised): 53 s on 4 vCPUs (Intel Xeon).", "NumPy and SciPy, dipolar sum over the spin density: 16 s on 4 vCPUs (Intel Xeon).", "r²SCAN single point with force-theorem magnetic anisotropy, continued from the converged state (14 atoms, 216 k-points, 1,728-point k-mesh for the non-self-consistent bands, spin-polarised): 11 min on 4 vCPUs (Intel Xeon).", "Together these used 48 vCPU-minutes."]}}